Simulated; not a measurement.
{"formula": "FrCuAmS3", "space_group": "Cmcm", "property": "band gap", "method": {"name": "HSE06, without phonons or spin–orbit coupling", "program": "dft", "known_error": "In our tests HSE06 left no gap in two magnets that are measured to have one of about 1 eV or more."}, "notes": ["The calculation keeps the crystal's symmetry, so it could miss a gap that needs orbitals or charges to order, or atoms to pair.", "The remaining notes are on the crystal's structure and ground state.", "Nearly all the compounds of Am and Fr from which the hull is built are copies of like elements' compounds, so a missing competing phase is likelier than usual.", "A partly filled 5f shell has several states in r²SCAN, and a calculation can end in one that is up to 0.1 eV per atom above the lowest, with another gap and another ranking of the magnetic orders. In our tests against measurement, r²SCAN bound trivalent americium too weakly, by about 0.8 eV for each Am atom, and tetravalent by 0.4. So it can make americium divalent where it really isn't.", "The ground state's moments on americium are the spins alone, without the orbital moments that spin–orbit coupling brings. In trivalent americium, the usual kind, the orbital moment cancels the spin, so americium may really have no moment.", "r²SCAN puts the filled 5f levels of americium too high and the empty ones too low, which can close a gap.", "r²SCAN+rVV10 can give a metal moments that are too large, or that the real one lacks, and can choose the wrong order."], "caution": "The crystal's structure or ground state is in some doubt; see the notes after the results.", "values": {"band_gap_eV": 0.0}, "structure": {"cell": {"a": 3.993, "b": 15.435, "c": 10.372}, "sites": [["Fr", "4c", 0, 0.2624, 0.25], ["Cu", "4c", 0, 0.539, 0.25], ["Am", "4a", 0, 0, 0], ["S", "4c", 0, 0.9533, 0.25], ["S", "8f", 0, 0.3872, 0.5609]], "relaxed_in": "r²SCAN+rVV10", "starting_structure": "a guess, made by putting other elements into another crystal's structure, with its cell estimated from like compounds, by learned potentials and a fit to DFT's volumes"}, "ground_state": {"method": "r²SCAN+rVV10", "program": "dft", "energy_above_hull_meV_per_atom": 0, "band_gap_eV": 0.0, "band_gap_with_spin_orbit_eV": 0.0, "magnetic_order": "antiferromagnetic", "kind_of_order_is_decided_in_this_method": false}, "notes_on_the_results": {"notes": ["The remaining notes are on the crystal's structure and ground state.", "The magnetic order is undecided, since the lowest states are too close to rank with confidence."]}, "run_times": {"this_property": ["HSE06 single point with band energies, 2 runs (24 atoms, 10 k-points, bands at 3 k-points, spin-polarised): 17 to 22 min each on 32 vCPUs (Intel Xeon).", "PBEsol+U single point, 3 runs (24 atoms, 6 k-points, spin-polarised): 71 s to 13 min each on 4 vCPUs (Intel Xeon), summing to 16 min.", "PBEsol+U search for the lowest filling of the orbitals (24 atoms, 6 k-points, spin-polarised, light settings): 9.2 min on 4 vCPUs (Intel Xeon).", "HSE06 single point with band energies, with its SCF unconverged, 4 runs (24 atoms, 10 k-points, bands at 3 k-points, spin-polarised): 5.0 to 6.9 min each on 32 vCPUs (Intel Xeon), summing to 23 min.", "Together these used 35 vCPU-hours."]}}